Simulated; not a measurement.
{"material": "amorphous Si₀.₆Lu₀.₄O₁.₈ on 4H-SiC", "family": "amorphous insulators on GaN and silicon carbide", "design": {"channel": "4H-SiC", "host": "Si", "guest": "Lu", "share": 0.4, "nitrogen": 0}, "what": "one periodic stack of amorphous Si₀.₆Lu₀.₄O₁.₈ and 4H-SiC(0001), with two interfaces", "formula": "Lu14C120H24O75Si141", "method": "Quenched from the melt with the learned potential PET-MAD, and partly relaxed in r²SCAN with the channel's inner planes held. The barriers use this stack's line-up, HSE06 edges for the channel, and dielectric-dependent PBE0 edges for the vibrating glass. The channel is two mirrored halves, whose backs are capped with hydrogen and face each other across a gap.", "check_against_measurements": {"summary": "Barriers for holes were compared with 18 photoemission values from three groups, mostly of simple oxides on GaN. A change of insulator within one group's values was 0.63 eV off, against 1.03 eV for predicting no change, but among the metal oxides alone it was hardly better than predicting no change. Barriers for electrons failed the same check (1.6 eV off, no better than no change), and oxynitrides, the interface's own dipole and the other properties are unchecked.", "properties": {"barrier for holes": {"bar": "missed, with an error in a change of 0.63 eV, where 0.5 was allowed and predicting no change gives 1.03", "least_change_taken_as_resolved": "0.65 eV"}}, "failed": {"barrier for electrons": "an error in a change of 1.63 eV, against a bar of 0.50 and 1.60 for predicting no change"}}, "caveats": ["The hybrid's gaps of these glasses can miss those of real films by about 2 eV either way. Silica's is 9.9 eV against a measured 8.9 (Afanas'ev and Stesmans, 2000), and MgO's barriers on GaN are 2.3 eV for holes and 0.1 for electrons, against a measured 1.2 and 2.8 (Supardan and colleagues, 2019)."], "caution": "Some of these results are doubtful; see the notes after them.", "against_photoemission": "This very pair wasn't compared. In the check's SiO₂ on 4H-SiC, the insulator's conduction edge over the channel's valence edge is 0.13 eV above one group's measured value, and the barrier for holes is 0.88 eV above one group's measured value. This design may miss by another amount.", "quench_ps": 14.1, "barriers_ev": {"electrons": 1.725, "holes": 2.67}, "r2scan_gap_at_one_k_point_ev": 3.063, "largest_force_left_ev_angstrom": 0.056, "structure_from_learned_potential": {"lattice_angstrom": [[9.228, 5.328, 0.0], [-9.228, 5.328, 0.0], [0.0, 0.0, 44.627]], "sites_fractional": [["Si", 0.0055, 0.5016, 0.6128], ["Si", 0.1704, 0.8434, 0.6134], ["Si", 0.0022, 0.0011, 0.6125], ["Si", 0.1623, 0.3318, 0.6129], ["Si", 0.3386, 0.6762, 0.6121], ["Si", 0.3373, 0.1726, 0.6147], ["Si", 0.4991, 0.5082, 0.616], ["Si", 0.6719, 0.8462, 0.6154], ["Si", 0.5005, 0.0049, 0.6143], ["Si", 0.6683, 0.3374, 0.6154], ["Si", 0.8447, 0.67, 0.6164], ["Si", 0.8323, 0.1696, 0.6131], ["C", 0.1699, 0.6731, 0.6001], ["C", 0.3368, 0.0077, 0.5994], ["C", 0.1694, 0.1695, 0.6001], ["C", 0.3319, 0.5031, 0.6005], ["C", 0.505, 0.8395, 0.5993], ["C", 0.502, 0.342, 0.6015], ["C", 0.6723, 0.6735, 0.6038], ["C", 0.8366, 0.0051, 0.5996], ["C", 0.6671, 0.1705, 0.6], ["C", 0.8374, 0.5027, 0.6007], ["C", 0.0013, 0.8354, 0.5992], ["C", 0.9992, 0.3335, 0.5987], ["Si", 0.1671, 0.6679, 0.5575], ["Si", 0.3341, 0.0017, 0.5576], ["Si", 0.1674, 0.1669, 0.5575], ["Si", 0.3332, 0.5003, 0.5577], ["Si", 0.5012, 0.8347, 0.5574], ["Si", 0.5003, 0.335, 0.5584], ["Si", 0.6679, 0.6678, 0.559], ["Si", 0.8333, 0.0005, 0.5574], ["Si", 0.6665, 0.1673, 0.5578], ["Si", 0.8338, 0.5004, 0.5581], ["Si", 0.9997, 0.833, 0.5574], ["Si", 0.9993, 0.3329, 0.5569], ["C", 0.1667, 0.5, 0.5437], ["C", 0.3333, 0.8333, 0.5437], ["C", 0.1667, 1.0, 0.5437], ["C", 0.3333, 0.3333, 0.5437], ["C", 0.5, 0.6667, 0.5437], ["C", 0.5, 0.1667, 0.5437], ["C", 0.6667, 0.5, 0.5437], ["C", 0.8333, 0.8333, 0.5437], ["C", 0.6667, 1.0, 0.5437], ["C", 0.8333, 0.3333, 0.5437], ["C", 0.0, 0.6667, 0.5437], ["C", 0.0, 0.1667, 0.5437], ["Si", 0.1667, 0.5, 0.5012], ["Si", 0.3333, 0.8333, 0.5012], ["Si", 0.1667, 1.0, 0.5012], ["Si", 0.3333, 0.3333, 0.5012], ["Si", 0.5, 0.6667, 0.5012], ["Si", 0.5, 0.1667, 0.5012], ["Si", 0.6667, 0.5, 0.5012], ["Si", 0.8333, 0.8333, 0.5012], ["Si", 0.6667, 1.0, 0.5012], ["Si", 0.8333, 0.3333, 0.5012], ["Si", 0.0, 0.6667, 0.5012], ["Si", 0.0, 0.1667, 0.5012], ["C", 0.1667, 0.6667, 0.4871], ["C", 0.3333, 0.0, 0.4871], ["C", 0.1667, 0.1667, 0.4871], ["C", 0.3333, 0.5, 0.4871], ["C", 0.5, 0.8333, 0.4871], ["C", 0.5, 0.3333, 0.4871], ["C", 0.6667, 0.6667, 0.4871], ["C", 0.8333, 0.0, 0.4871], ["C", 0.6667, 0.1667, 0.4871], ["C", 0.8333, 0.5, 0.4871], ["C", 0.0, 0.8333, 0.4871], ["C", 0.0, 0.3333, 0.4871], ["Si", 0.1667, 0.6667, 0.4448], ["Si", 0.3333, 0.0, 0.4448], ["Si", 0.1667, 0.1667, 0.4448], ["Si", 0.3333, 0.5, 0.4448], ["Si", 0.5, 0.8333, 0.4448], ["Si", 0.5, 0.3333, 0.4448], ["Si", 0.6667, 0.6667, 0.4448], ["Si", 0.8333, 0.0, 0.4448], ["Si", 0.6667, 0.1667, 0.4448], ["Si", 0.8333, 0.5, 0.4448], ["Si", 0.0, 0.8333, 0.4448], ["Si", 0.0, 0.3333, 0.4448], ["C", 1.0, 0.5, 0.4308], ["C", 0.1667, 0.8333, 0.4308], ["C", 0.0, 0.0, 0.4308], ["C", 0.1667, 0.3333, 0.4308], ["C", 0.3333, 0.6667, 0.4308], ["C", 0.3333, 0.1667, 0.4308], ["C", 0.5, 0.5, 0.4308], ["C", 0.6667, 0.8333, 0.4308], ["C", 0.5, 1.0, 0.4308], ["C", 0.6667, 0.3333, 0.4308], ["C", 0.8333, 0.6667, 0.4308], ["C", 0.8333, 0.1667, 0.4308], ["Si", 1.0, 0.5, 0.3884], ["Si", 0.1667, 0.8333, 0.3884], ["Si", 0.0, 0.0, 0.3884], ["Si", 0.1667, 0.3333, 0.3884], ["Si", 0.3333, 0.6667, 0.3884], ["Si", 0.3333, 0.1667, 0.3884], ["Si", 0.5, 0.5, 0.3884], ["Si", 0.6667, 0.8333, 0.3884], ["Si", 0.5, 1.0, 0.3884], ["Si", 0.6667, 0.3333, 0.3884], ["Si", 0.8333, 0.6667, 0.3884], ["Si", 0.8333, 0.1667, 0.3884], ["C", 0.1667, 0.6667, 0.3743], ["C", 0.3333, 0.0, 0.3743], ["C", 0.1667, 0.1667, 0.3743], ["C", 0.3333, 0.5, 0.3743], ["C", 0.5, 0.8333, 0.3743], ["C", 0.5, 0.3333, 0.3743], ["C", 0.6667, 0.6667, 0.3743], ["C", 0.8333, 0.0, 0.3743], ["C", 0.6667, 0.1667, 0.3743], ["C", 0.8333, 0.5, 0.3743], ["C", 0.0, 0.8333, 0.3743], ["C", 0.0, 0.3333, 0.3743], ["H", 0.1667, 0.6667, 0.3503], ["H", 0.3333, 0.0, 0.3503], ["H", 0.1667, 0.1667, 0.3503], ["H", 0.3333, 0.5, 0.3503], ["H", 0.5, 0.8333, 0.3503], ["H", 0.5, 0.3333, 0.3503], ["H", 0.6667, 0.6667, 0.3503], ["H", 0.8333, 0.0, 0.3503], ["H", 0.6667, 0.1667, 0.3503], ["H", 0.8333, 0.5, 0.3503], ["H", 0.0, 0.8333, 0.3503], ["H", 0.0, 0.3333, 0.3503], ["Si", 0.0018, 0.502, 0.0004], ["Si", 0.1633, 0.8348, 0.0024], ["Si", 0.0024, 0.0019, 0.0009], ["Si", 0.1695, 0.3376, 0.0004], ["Si", 0.3298, 0.6675, 0.0004], ["Si", 0.3316, 0.1678, 0.0007], ["Si", 0.4985, 0.5026, 0.998], ["Si", 0.6618, 0.8403, 0.9978], ["Si", 0.4935, 0.9971, 0.0024], ["Si", 0.6637, 0.3308, 0.9997], ["Si", 0.831, 0.6686, 0.9979], ["Si", 0.8363, 0.1755, 0.0002], ["C", 0.1654, 0.669, 0.0147], ["C", 0.3309, 0.0021, 0.0154], ["C", 0.1671, 0.1694, 0.0148], ["C", 0.3346, 0.5036, 0.0142], ["C", 0.4974, 0.8329, 0.0147], ["C", 0.4994, 0.335, 0.0129], ["C", 0.6654, 0.6723, 0.0116], ["C", 0.8333, 0.004, 0.0118], ["C", 0.6651, 0.1657, 0.0142], ["C", 0.831, 0.5001, 0.0129], ["C", 0.9955, 0.8325, 0.0149], ["C", 0.0017, 0.3362, 0.0147], ["Si", 0.1665, 0.6669, 0.0568], ["Si", 0.3328, 0.0005, 0.0572], ["Si", 0.167, 0.1672, 0.0567], ["Si", 0.3339, 0.5008, 0.0563], ["Si", 0.4997, 0.8325, 0.0568], ["Si", 0.4999, 0.3338, 0.056], ["Si", 0.6664, 0.6681, 0.0553], ["Si", 0.8331, 0.0004, 0.0558], ["Si", 0.6668, 0.1669, 0.0566], ["Si", 0.8328, 0.5002, 0.0558], ["Si", 0.9987, 0.8327, 0.0568], ["Si", 0.0003, 0.3337, 0.0567], ["C", 0.1667, 0.5, 0.0704], ["C", 0.3333, 0.8333, 0.0704], ["C", 0.1667, 1.0, 0.0704], ["C", 0.3333, 0.3333, 0.0704], ["C", 0.5, 0.6667, 0.0704], ["C", 0.5, 0.1667, 0.0704], ["C", 0.6667, 0.5, 0.0704], ["C", 0.8333, 0.8333, 0.0704], ["C", 0.6667, 1.0, 0.0704], ["C", 0.8333, 0.3333, 0.0704], ["C", 0.0, 0.6667, 0.0704], ["C", 0.0, 0.1667, 0.0704], ["Si", 0.1667, 0.5, 0.1128], ["Si", 0.3333, 0.8333, 0.1128], ["Si", 0.1667, 1.0, 0.1128], ["Si", 0.3333, 0.3333, 0.1128], ["Si", 0.5, 0.6667, 0.1128], ["Si", 0.5, 0.1667, 0.1128], ["Si", 0.6667, 0.5, 0.1128], ["Si", 0.8333, 0.8333, 0.1128], ["Si", 0.6667, 1.0, 0.1128], ["Si", 0.8333, 0.3333, 0.1128], ["Si", 0.0, 0.6667, 0.1128], ["Si", 0.0, 0.1667, 0.1128], ["C", 0.1667, 0.6667, 0.127], ["C", 0.3333, 0.0, 0.127], ["C", 0.1667, 0.1667, 0.127], ["C", 0.3333, 0.5, 0.127], ["C", 0.5, 0.8333, 0.127], ["C", 0.5, 0.3333, 0.127], ["C", 0.6667, 0.6667, 0.127], ["C", 0.8333, 0.0, 0.127], ["C", 0.6667, 0.1667, 0.127], ["C", 0.8333, 0.5, 0.127], ["C", 0.0, 0.8333, 0.127], ["C", 0.0, 0.3333, 0.127], ["Si", 0.1667, 0.6667, 0.1693], ["Si", 0.3333, 0.0, 0.1693], ["Si", 0.1667, 0.1667, 0.1693], ["Si", 0.3333, 0.5, 0.1693], ["Si", 0.5, 0.8333, 0.1693], ["Si", 0.5, 0.3333, 0.1693], ["Si", 0.6667, 0.6667, 0.1693], ["Si", 0.8333, 0.0, 0.1693], ["Si", 0.6667, 0.1667, 0.1693], ["Si", 0.8333, 0.5, 0.1693], ["Si", 0.0, 0.8333, 0.1693], ["Si", 0.0, 0.3333, 0.1693], ["C", 1.0, 0.5, 0.1832], ["C", 0.1667, 0.8333, 0.1832], ["C", 0.0, 0.0, 0.1832], ["C", 0.1667, 0.3333, 0.1832], ["C", 0.3333, 0.6667, 0.1832], ["C", 0.3333, 0.1667, 0.1832], ["C", 0.5, 0.5, 0.1832], ["C", 0.6667, 0.8333, 0.1832], ["C", 0.5, 1.0, 0.1832], ["C", 0.6667, 0.3333, 0.1832], ["C", 0.8333, 0.6667, 0.1832], ["C", 0.8333, 0.1667, 0.1832], ["Si", 1.0, 0.5, 0.2257], ["Si", 0.1667, 0.8333, 0.2257], ["Si", 0.0, 0.0, 0.2257], ["Si", 0.1667, 0.3333, 0.2257], ["Si", 0.3333, 0.6667, 0.2257], ["Si", 0.3333, 0.1667, 0.2257], ["Si", 0.5, 0.5, 0.2257], ["Si", 0.6667, 0.8333, 0.2257], ["Si", 0.5, 1.0, 0.2257], ["Si", 0.6667, 0.3333, 0.2257], ["Si", 0.8333, 0.6667, 0.2257], ["Si", 0.8333, 0.1667, 0.2257], ["C", 0.1667, 0.6667, 0.2398], ["C", 0.3333, 0.0, 0.2398], ["C", 0.1667, 0.1667, 0.2398], ["C", 0.3333, 0.5, 0.2398], ["C", 0.5, 0.8333, 0.2398], ["C", 0.5, 0.3333, 0.2398], ["C", 0.6667, 0.6667, 0.2398], ["C", 0.8333, 0.0, 0.2398], ["C", 0.6667, 0.1667, 0.2398], ["C", 0.8333, 0.5, 0.2398], ["C", 0.0, 0.8333, 0.2398], ["C", 0.0, 0.3333, 0.2398], ["H", 0.1667, 0.6667, 0.2638], ["H", 0.3333, 0.0, 0.2638], ["H", 0.1667, 0.1667, 0.2638], ["H", 0.3333, 0.5, 0.2638], ["H", 0.5, 0.8333, 0.2638], ["H", 0.5, 0.3333, 0.2638], ["H", 0.6667, 0.6667, 0.2638], ["H", 0.8333, 0.0, 0.2638], ["H", 0.6667, 0.1667, 0.2638], ["H", 0.8333, 0.5, 0.2638], ["H", 0.0, 0.8333, 0.2638], ["H", 0.0, 0.3333, 0.2638], ["Si", 0.2939, 0.6817, 0.9283], ["O", 0.555, 0.8349, 0.8168], ["O", 0.0225, 0.486, 0.649], ["O", 0.9693, 0.8359, 0.6999], ["Si", 0.5613, 0.9362, 0.9415], ["O", 0.4785, 0.5283, 0.653], ["O", 0.9295, 0.3045, 0.7823], ["O", 0.5108, 0.3726, 0.7723], ["Si", 0.7371, 0.2454, 0.9409], ["Si", 0.4086, 0.605, 0.6727], ["Si", 0.7223, 0.8926, 0.828], ["O", 0.5127, 0.5708, 0.8952], ["O", 0.9216, 0.7126, 0.764], ["Lu", 0.0431, 0.3545, 0.9304], ["Lu", 0.1563, 0.5737, 0.7312], ["O", 0.0279, 0.0027, 0.9645], ["O", 0.8177, 0.0691, 0.8332], ["O", 0.2869, 0.0968, 0.7553], ["Si", 0.7502, 0.0246, 0.6743], ["O", 0.6468, 0.6568, 0.7409], ["O", 0.1563, 0.115, 0.6968], ["O", 0.6455, 0.866, 0.9608], ["O", 0.1638, 0.7014, 0.9175], ["O", 0.134, 0.2207, 0.9136], ["Lu", 0.7126, 0.117, 0.7498], ["O", 0.6469, 0.0908, 0.9236], ["O", 0.1011, 0.2739, 0.8429], ["O", 0.6849, 0.8053, 0.86], ["O", 0.1692, 0.9801, 0.916], ["O", 0.4777, 0.9812, 0.966], ["O", 0.0154, 0.5045, 0.9643], ["O", 0.6668, 0.2158, 0.8], ["Si", 0.9333, 0.2195, 0.8491], ["O", 0.9815, 0.3614, 0.6993], ["O", 0.3247, 0.6747, 0.964], ["O", 0.8775, 0.6705, 0.6523], ["O", 0.6779, 0.0783, 0.6995], ["O", 0.1325, 0.6454, 0.7748], ["O", 0.2903, 0.8394, 0.7301], ["Si", 0.538, 0.7187, 0.7354], ["Si", 0.0395, 0.2535, 0.7688], ["Lu", 0.7649, 0.3218, 0.6898], ["Lu", 0.4387, 0.6575, 0.8551], ["O", 0.3785, 0.0725, 0.7022], ["O", 0.9237, 0.095, 0.7564], ["O", 0.6572, 0.3068, 0.9627], ["Si", 0.1679, 0.9976, 0.9512], ["O", 0.3126, 0.1457, 0.9633], ["O", 0.4562, 0.8142, 0.917], ["O", 0.2806, 0.7157, 0.8377], ["Si", 0.9875, 0.0926, 0.8981], ["O", 0.1672, 0.2557, 0.7899], ["O", 0.7144, 0.3041, 0.7359], ["Lu", 0.3897, 0.805, 0.7859], ["O", 0.2544, 0.5247, 0.9139], ["O", 0.8701, 0.0098, 0.6949], ["O", 0.3196, 0.9393, 0.8101], ["Si", 0.2477, 0.3133, 0.8239], ["O", 0.2486, 0.5117, 0.6892], ["Lu", 0.838, 0.8621, 0.7591], ["Si", 0.0025, 0.987, 0.6843], ["O", 0.5047, 0.7163, 0.6989], ["O", 0.1749, 0.8585, 0.6492], ["O", 0.4922, 0.9949, 0.6501], ["O", 0.3392, 0.181, 0.6514], ["O", 0.3286, 0.224, 0.8293], ["O", 0.8548, 0.9708, 0.9166], ["Si", 0.9433, 0.6788, 0.6865], ["O", 0.1912, 0.8847, 0.8652], ["O", 0.8046, 0.8505, 0.8037], ["O", 0.1408, 0.3216, 0.6498], ["O", 0.38, 0.6397, 0.7514], ["O", 0.485, 0.0321, 0.7604], ["Si", 0.2114, 0.8196, 0.8343], ["O", 0.0005, 0.9923, 0.6486], ["O", 0.9282, 0.7462, 0.8957], ["O", 0.3556, 0.6915, 0.6496], ["Lu", 0.3188, 0.8589, 0.6791], ["O", 0.9235, 0.199, 0.8853], ["Si", 0.3535, 0.0096, 0.7378], ["O", 0.8153, 0.5436, 0.7046], ["Lu", 0.4426, 0.1715, 0.7976], ["O", 0.8277, 0.1639, 0.6506], ["O", 0.8446, 0.3753, 0.9191], ["O", 0.0897, 0.6712, 0.6938], ["Lu", 0.7278, 0.7543, 0.9031], ["O", 0.6303, 0.8796, 0.7499], ["Lu", 0.3639, 0.4071, 0.9249], ["Si", 0.0889, 0.411, 0.6714], ["O", 0.1445, 0.3683, 0.7443], ["O", 0.8356, 0.6695, 0.9615], ["Lu", 0.3272, 0.3202, 0.748], ["O", 0.1611, 0.8524, 0.9657], ["O", 0.0269, 0.0072, 0.8724], ["O", 0.4932, 0.4955, 0.9621], ["O", 0.6669, 0.3377, 0.651], ["Lu", 0.7156, 0.4949, 0.7501], ["Si", 0.0764, 0.8966, 0.8861], ["Si", 0.328, 0.1865, 0.6872], ["O", 0.0476, 0.7407, 0.8198], ["Lu", 0.9496, 0.6106, 0.9312], ["O", 0.6788, 0.8797, 0.6521], ["Si", 0.9979, 0.6589, 0.7881], ["Si", 0.8297, 0.3375, 0.8055], ["O", 0.3539, 0.4854, 0.8262], ["O", 0.8419, 0.2053, 0.9629], ["O", 0.4123, 0.3355, 0.7049], ["O", 0.8537, 0.4943, 0.7943], ["O", 0.1766, 0.3458, 0.9644], ["O", 0.8924, 0.3418, 0.8388]]}, "structure_after_r2scan": {"lattice_angstrom": [[9.228, 5.328, 0.0], [-9.228, 5.328, 0.0], [0.0, 0.0, 44.627]], "sites_fractional": [["Si", 0.0047, 0.4977, 0.6124], ["Si", 0.1688, 0.8382, 0.6134], ["Si", 0.0008, 0.996, 0.6127], ["Si", 0.1609, 0.327, 0.6125], ["Si", 0.3381, 0.6709, 0.6117], ["Si", 0.3356, 0.1672, 0.6148], ["Si", 0.4976, 0.5017, 0.6154], ["Si", 0.6701, 0.8403, 0.6148], ["Si", 0.4983, 0.9994, 0.6143], ["Si", 0.6671, 0.3329, 0.6153], ["Si", 0.8428, 0.6647, 0.6165], ["Si", 0.8304, 0.1647, 0.6131], ["C", 0.1695, 0.669, 0.5999], ["C", 0.3351, 0.0032, 0.5994], ["C", 0.168, 0.1648, 0.6002], ["C", 0.3308, 0.4983, 0.6002], ["C", 0.5037, 0.835, 0.5991], ["C", 0.5005, 0.3365, 0.6014], ["C", 0.6707, 0.6684, 0.6037], ["C", 0.8358, 0.001, 0.5997], ["C", 0.6655, 0.166, 0.6], ["C", 0.8363, 0.4987, 0.6006], ["C", 0.9998, 0.8308, 0.5993], ["C", 0.9976, 0.3293, 0.5987], ["Si", 0.1671, 0.6674, 0.5575], ["Si", 0.3338, 0.001, 0.5577], ["Si", 0.1671, 0.1661, 0.5577], ["Si", 0.3328, 0.4994, 0.5576], ["Si", 0.5011, 0.8341, 0.5574], ["Si", 0.5, 0.3339, 0.5584], ["Si", 0.6678, 0.667, 0.559], ["Si", 0.8333, 1.0, 0.5575], ["Si", 0.6662, 0.1665, 0.5579], ["Si", 0.8338, 0.4998, 0.5581], ["Si", 0.9996, 0.8323, 0.5575], ["Si", 0.9988, 0.332, 0.557], ["C", 0.1667, 0.5, 0.5437], ["C", 0.3333, 0.8333, 0.5437], ["C", 0.1667, 1.0, 0.5437], ["C", 0.3333, 0.3333, 0.5437], ["C", 0.5, 0.6667, 0.5437], ["C", 0.5, 0.1667, 0.5437], ["C", 0.6667, 0.5, 0.5437], ["C", 0.8333, 0.8333, 0.5437], ["C", 0.6667, 1.0, 0.5437], ["C", 0.8333, 0.3333, 0.5437], ["C", 0.0, 0.6667, 0.5437], ["C", 0.0, 0.1667, 0.5437], ["Si", 0.1667, 0.5, 0.5012], ["Si", 0.3333, 0.8333, 0.5012], ["Si", 0.1667, 1.0, 0.5012], ["Si", 0.3333, 0.3333, 0.5012], ["Si", 0.5, 0.6667, 0.5012], ["Si", 0.5, 0.1667, 0.5012], ["Si", 0.6667, 0.5, 0.5012], ["Si", 0.8333, 0.8333, 0.5012], ["Si", 0.6667, 1.0, 0.5012], ["Si", 0.8333, 0.3333, 0.5012], ["Si", 0.0, 0.6667, 0.5012], ["Si", 0.0, 0.1667, 0.5012], ["C", 0.1667, 0.6667, 0.4871], ["C", 0.3333, 0.0, 0.4871], ["C", 0.1667, 0.1667, 0.4871], ["C", 0.3333, 0.5, 0.4871], ["C", 0.5, 0.8333, 0.4871], ["C", 0.5, 0.3333, 0.4871], ["C", 0.6667, 0.6667, 0.4871], ["C", 0.8333, 0.0, 0.4871], ["C", 0.6667, 0.1667, 0.4871], ["C", 0.8333, 0.5, 0.4871], ["C", 0.0, 0.8333, 0.4871], ["C", 0.0, 0.3333, 0.4871], ["Si", 0.1667, 0.6667, 0.4448], ["Si", 0.3333, 0.0, 0.4448], ["Si", 0.1667, 0.1667, 0.4448], ["Si", 0.3333, 0.5, 0.4448], ["Si", 0.5, 0.8333, 0.4448], ["Si", 0.5, 0.3333, 0.4448], ["Si", 0.6667, 0.6667, 0.4448], ["Si", 0.8333, 0.0, 0.4448], ["Si", 0.6667, 0.1667, 0.4448], ["Si", 0.8333, 0.5, 0.4448], ["Si", 0.0, 0.8333, 0.4448], ["Si", 0.0, 0.3333, 0.4448], ["C", 1.0, 0.5, 0.4308], ["C", 0.1667, 0.8333, 0.4308], ["C", 0.0, 0.0, 0.4308], ["C", 0.1667, 0.3333, 0.4308], ["C", 0.3333, 0.6667, 0.4308], ["C", 0.3333, 0.1667, 0.4308], ["C", 0.5, 0.5, 0.4308], ["C", 0.6667, 0.8333, 0.4308], ["C", 0.5, 1.0, 0.4308], ["C", 0.6667, 0.3333, 0.4308], ["C", 0.8333, 0.6667, 0.4308], ["C", 0.8333, 0.1667, 0.4308], ["Si", 1.0, 0.5, 0.3884], ["Si", 0.1667, 0.8333, 0.3884], ["Si", 0.0, 0.0, 0.3884], ["Si", 0.1667, 0.3333, 0.3884], ["Si", 0.3333, 0.6667, 0.3884], ["Si", 0.3333, 0.1667, 0.3884], ["Si", 0.5, 0.5, 0.3884], ["Si", 0.6667, 0.8333, 0.3884], ["Si", 0.5, 1.0, 0.3884], ["Si", 0.6667, 0.3333, 0.3884], ["Si", 0.8333, 0.6667, 0.3884], ["Si", 0.8333, 0.1667, 0.3884], ["C", 0.1667, 0.6667, 0.3743], ["C", 0.3333, 0.0, 0.3743], ["C", 0.1667, 0.1667, 0.3743], ["C", 0.3333, 0.5, 0.3743], ["C", 0.5, 0.8333, 0.3743], ["C", 0.5, 0.3333, 0.3743], ["C", 0.6667, 0.6667, 0.3743], ["C", 0.8333, 0.0, 0.3743], ["C", 0.6667, 0.1667, 0.3743], ["C", 0.8333, 0.5, 0.3743], ["C", 0.0, 0.8333, 0.3743], ["C", 0.0, 0.3333, 0.3743], ["H", 0.1667, 0.6667, 0.3503], ["H", 0.3333, 0.0, 0.3503], ["H", 0.1667, 0.1667, 0.3503], ["H", 0.3333, 0.5, 0.3503], ["H", 0.5, 0.8333, 0.3503], ["H", 0.5, 0.3333, 0.3503], ["H", 0.6667, 0.6667, 0.3503], ["H", 0.8333, 0.0, 0.3503], ["H", 0.6667, 0.1667, 0.3503], ["H", 0.8333, 0.5, 0.3503], ["H", 0.0, 0.8333, 0.3503], ["H", 0.0, 0.3333, 0.3503], ["Si", 0.0014, 0.4991, 0.0006], ["Si", 0.1631, 0.8327, 0.0024], ["Si", 0.0015, 0.9992, 0.0008], ["Si", 0.1688, 0.335, 0.0006], ["Si", 0.3296, 0.665, 0.0006], ["Si", 0.3305, 0.1653, 0.0004], ["Si", 0.4984, 0.5007, 0.9984], ["Si", 0.6614, 0.8375, 0.9984], ["Si", 0.4931, 0.9944, 0.0021], ["Si", 0.6633, 0.3279, 0.9995], ["Si", 0.8306, 0.6659, 0.9978], ["Si", 0.8354, 0.1721, 0.0005], ["C", 0.1651, 0.6671, 0.0147], ["C", 0.331, 0.0005, 0.0151], ["C", 0.1664, 0.1671, 0.0147], ["C", 0.334, 0.5012, 0.0143], ["C", 0.4967, 0.8307, 0.015], ["C", 0.4989, 0.3325, 0.0127], ["C", 0.6654, 0.6701, 0.0118], ["C", 0.8331, 0.0017, 0.0121], ["C", 0.6643, 0.1633, 0.0141], ["C", 0.8304, 0.4976, 0.0128], ["C", 0.9952, 0.8303, 0.0149], ["C", 0.0011, 0.3335, 0.0148], ["Si", 0.1663, 0.6666, 0.0567], ["Si", 0.3329, 0.0004, 0.057], ["Si", 0.1669, 0.1669, 0.0566], ["Si", 0.3338, 0.5004, 0.0563], ["Si", 0.4994, 0.8321, 0.0567], ["Si", 0.4997, 0.3331, 0.0559], ["Si", 0.6664, 0.6677, 0.0553], ["Si", 0.8333, 0.0001, 0.0558], ["Si", 0.6665, 0.1663, 0.0565], ["Si", 0.8326, 0.4996, 0.0557], ["Si", 0.9984, 0.8322, 0.0566], ["Si", 0.0003, 0.3333, 0.0567], ["C", 0.1667, 0.5, 0.0704], ["C", 0.3333, 0.8333, 0.0704], ["C", 0.1667, 1.0, 0.0704], ["C", 0.3333, 0.3333, 0.0704], ["C", 0.5, 0.6667, 0.0704], ["C", 0.5, 0.1667, 0.0704], ["C", 0.6667, 0.5, 0.0704], ["C", 0.8333, 0.8333, 0.0704], ["C", 0.6667, 1.0, 0.0704], ["C", 0.8333, 0.3333, 0.0704], ["C", 0.0, 0.6667, 0.0704], ["C", 0.0, 0.1667, 0.0704], ["Si", 0.1667, 0.5, 0.1128], ["Si", 0.3333, 0.8333, 0.1128], ["Si", 0.1667, 1.0, 0.1128], ["Si", 0.3333, 0.3333, 0.1128], ["Si", 0.5, 0.6667, 0.1128], ["Si", 0.5, 0.1667, 0.1128], ["Si", 0.6667, 0.5, 0.1128], ["Si", 0.8333, 0.8333, 0.1128], ["Si", 0.6667, 1.0, 0.1128], ["Si", 0.8333, 0.3333, 0.1128], ["Si", 0.0, 0.6667, 0.1128], ["Si", 0.0, 0.1667, 0.1128], ["C", 0.1667, 0.6667, 0.127], ["C", 0.3333, 0.0, 0.127], ["C", 0.1667, 0.1667, 0.127], ["C", 0.3333, 0.5, 0.127], ["C", 0.5, 0.8333, 0.127], ["C", 0.5, 0.3333, 0.127], ["C", 0.6667, 0.6667, 0.127], ["C", 0.8333, 0.0, 0.127], ["C", 0.6667, 0.1667, 0.127], ["C", 0.8333, 0.5, 0.127], ["C", 0.0, 0.8333, 0.127], ["C", 0.0, 0.3333, 0.127], ["Si", 0.1667, 0.6667, 0.1693], ["Si", 0.3333, 0.0, 0.1693], ["Si", 0.1667, 0.1667, 0.1693], ["Si", 0.3333, 0.5, 0.1693], ["Si", 0.5, 0.8333, 0.1693], ["Si", 0.5, 0.3333, 0.1693], ["Si", 0.6667, 0.6667, 0.1693], ["Si", 0.8333, 0.0, 0.1693], ["Si", 0.6667, 0.1667, 0.1693], ["Si", 0.8333, 0.5, 0.1693], ["Si", 0.0, 0.8333, 0.1693], ["Si", 0.0, 0.3333, 0.1693], ["C", 1.0, 0.5, 0.1832], ["C", 0.1667, 0.8333, 0.1832], ["C", 0.0, 0.0, 0.1832], ["C", 0.1667, 0.3333, 0.1832], ["C", 0.3333, 0.6667, 0.1832], ["C", 0.3333, 0.1667, 0.1832], ["C", 0.5, 0.5, 0.1832], ["C", 0.6667, 0.8333, 0.1832], ["C", 0.5, 1.0, 0.1832], ["C", 0.6667, 0.3333, 0.1832], ["C", 0.8333, 0.6667, 0.1832], ["C", 0.8333, 0.1667, 0.1832], ["Si", 1.0, 0.5, 0.2257], ["Si", 0.1667, 0.8333, 0.2257], ["Si", 0.0, 0.0, 0.2257], ["Si", 0.1667, 0.3333, 0.2257], ["Si", 0.3333, 0.6667, 0.2257], ["Si", 0.3333, 0.1667, 0.2257], ["Si", 0.5, 0.5, 0.2257], ["Si", 0.6667, 0.8333, 0.2257], ["Si", 0.5, 1.0, 0.2257], ["Si", 0.6667, 0.3333, 0.2257], ["Si", 0.8333, 0.6667, 0.2257], ["Si", 0.8333, 0.1667, 0.2257], ["C", 0.1667, 0.6667, 0.2398], ["C", 0.3333, 0.0, 0.2398], ["C", 0.1667, 0.1667, 0.2398], ["C", 0.3333, 0.5, 0.2398], ["C", 0.5, 0.8333, 0.2398], ["C", 0.5, 0.3333, 0.2398], ["C", 0.6667, 0.6667, 0.2398], ["C", 0.8333, 0.0, 0.2398], ["C", 0.6667, 0.1667, 0.2398], ["C", 0.8333, 0.5, 0.2398], ["C", 0.0, 0.8333, 0.2398], ["C", 0.0, 0.3333, 0.2398], ["H", 0.1667, 0.6667, 0.2638], ["H", 0.3333, 0.0, 0.2638], ["H", 0.1667, 0.1667, 0.2638], ["H", 0.3333, 0.5, 0.2638], ["H", 0.5, 0.8333, 0.2638], ["H", 0.5, 0.3333, 0.2638], ["H", 0.6667, 0.6667, 0.2638], ["H", 0.8333, 0.0, 0.2638], ["H", 0.6667, 0.1667, 0.2638], ["H", 0.8333, 0.5, 0.2638], ["H", 0.0, 0.8333, 0.2638], ["H", 0.0, 0.3333, 0.2638], ["Si", 0.2955, 0.6715, 0.9284], ["O", 0.5361, 0.7927, 0.8167], ["O", 0.0247, 0.4827, 0.6487], ["O", 0.9575, 0.8202, 0.7003], ["Si", 0.5616, 0.9294, 0.9417], ["O", 0.4744, 0.5137, 0.6525], ["O", 0.92, 0.2742, 0.7819], ["O", 0.5052, 0.3426, 0.7729], ["Si", 0.7358, 0.2381, 0.941], ["Si", 0.4076, 0.5923, 0.6721], ["Si", 0.7031, 0.858, 0.8288], ["O", 0.5069, 0.5398, 0.8964], ["O", 0.9209, 0.69, 0.7658], ["Lu", 0.0419, 0.3471, 0.9302], ["Lu", 0.1479, 0.5501, 0.7303], ["O", 0.0263, 0.9978, 0.9644], ["O", 0.7887, 0.0343, 0.8346], ["O", 0.2762, 0.0685, 0.7556], ["Si", 0.7466, 0.0131, 0.6738], ["O", 0.6436, 0.6332, 0.7416], ["O", 0.1516, 0.0979, 0.6971], ["O", 0.6451, 0.8619, 0.9616], ["O", 0.1636, 0.689, 0.9178], ["O", 0.12, 0.202, 0.9147], ["Lu", 0.7059, 0.0935, 0.7493], ["O", 0.646, 0.0837, 0.9236], ["O", 0.0751, 0.2276, 0.8405], ["O", 0.67, 0.7721, 0.8607], ["O", 0.1646, 0.9688, 0.9158], ["O", 0.4764, 0.9749, 0.9657], ["O", 0.0139, 0.4967, 0.9645], ["O", 0.6579, 0.1876, 0.7994], ["Si", 0.9127, 0.1848, 0.849], ["O", 0.9794, 0.3537, 0.6984], ["O", 0.3241, 0.6676, 0.9642], ["O", 0.8726, 0.6602, 0.6526], ["O", 0.6698, 0.06, 0.6993], ["O", 0.1299, 0.6183, 0.7748], ["O", 0.2901, 0.8158, 0.7301], ["Si", 0.5327, 0.6914, 0.735], ["Si", 0.0301, 0.2254, 0.7677], ["Lu", 0.7588, 0.3053, 0.6892], ["Lu", 0.4238, 0.6197, 0.8569], ["O", 0.3696, 0.0509, 0.7022], ["O", 0.9135, 0.0653, 0.7562], ["O", 0.6558, 0.3007, 0.9624], ["Si", 0.1649, 0.992, 0.9509], ["O", 0.3097, 0.1433, 0.9625], ["O", 0.4578, 0.8044, 0.9175], ["O", 0.2682, 0.6843, 0.8469], ["Si", 0.9749, 0.0725, 0.899], ["O", 0.1596, 0.2302, 0.7885], ["O", 0.7129, 0.2838, 0.7357], ["Lu", 0.3916, 0.7837, 0.7824], ["O", 0.2576, 0.514, 0.9143], ["O", 0.8668, 0.001, 0.6945], ["O", 0.318, 0.9, 0.8112], ["Si", 0.2278, 0.2735, 0.8238], ["O", 0.247, 0.5027, 0.6886], ["Lu", 0.8331, 0.8348, 0.7605], ["Si", 0.9964, 0.9732, 0.6844], ["O", 0.5084, 0.6977, 0.6985], ["O", 0.1721, 0.8482, 0.6493], ["O", 0.4873, 0.9847, 0.65], ["O", 0.3362, 0.1706, 0.6516], ["O", 0.307, 0.1821, 0.8282], ["O", 0.8414, 0.9477, 0.9167], ["Si", 0.9346, 0.6639, 0.6869], ["O", 0.1851, 0.8737, 0.8644], ["O", 0.7943, 0.8247, 0.8049], ["O", 0.1374, 0.3129, 0.6494], ["O", 0.3723, 0.6035, 0.7498], ["O", 0.4785, 0.0114, 0.7599], ["Si", 0.2084, 0.7886, 0.837], ["O", 0.9972, 0.9821, 0.6488], ["O", 0.9249, 0.7313, 0.8957], ["O", 0.3575, 0.6825, 0.6495], ["Lu", 0.314, 0.8407, 0.6783], ["O", 0.9116, 0.1769, 0.8853], ["Si", 0.345, 0.9855, 0.7375], ["O", 0.8082, 0.5265, 0.7048], ["Lu", 0.4317, 0.1382, 0.7978], ["O", 0.8233, 0.1561, 0.6508], ["O", 0.8435, 0.3669, 0.9189], ["O", 0.0825, 0.6594, 0.6943], ["Lu", 0.7185, 0.7287, 0.9044], ["O", 0.6136, 0.8506, 0.7509], ["Lu", 0.357, 0.385, 0.9274], ["Si", 0.087, 0.4035, 0.6706], ["O", 0.1319, 0.3402, 0.743], ["O", 0.8348, 0.6637, 0.9613], ["Lu", 0.3238, 0.302, 0.7487], ["O", 0.1609, 0.849, 0.9656], ["O", 0.0176, 0.9912, 0.873], ["O", 0.4941, 0.4932, 0.9624], ["O", 0.6655, 0.3315, 0.6508], ["Lu", 0.7107, 0.4695, 0.7512], ["Si", 0.0713, 0.883, 0.886], ["Si", 0.3225, 0.1685, 0.6873], ["O", 0.0455, 0.7044, 0.8215], ["Lu", 0.9499, 0.6021, 0.9317], ["O", 0.6756, 0.8702, 0.6517], ["Si", 0.9962, 0.6309, 0.7892], ["Si", 0.821, 0.3084, 0.8051], ["O", 0.3328, 0.444, 0.8285], ["O", 0.8405, 0.1993, 0.963], ["O", 0.4091, 0.3157, 0.7056], ["O", 0.8486, 0.4664, 0.7939], ["O", 0.1758, 0.3402, 0.9645], ["O", 0.8804, 0.3124, 0.8385]]}, "definitions": "The barrier for holes is the channel's valence edge less the insulator's, and that for electrons is the insulator's conduction edge less the channel's. By our own rule, the glass's valence edge passes over one filled level for every 20 anions, which in oxides usually puts it 0.2 to 0.7 eV under the highest, and with nitrogen can put it further. Its conduction edge passes over up to as many empty levels that are spread over fewer than ten atoms.", "notes_on_the_results": {"known_limit": "Against 12 measured cases on GaN and SiC, ten of this method's conduction edges were within about 0.8 eV, as often high as low. MgO's was about 3 eV too low, and that of an oxide of Al and Ti 1.5 eV too high. So a change in the barrier for electrons between insulators was no better than predicting none. "}, "run_times": ["r²SCAN and HSE06 on the channel's crystal (8 atoms): 8 s on 16 vCPUs (Intel Xeon).", "melt, quench and vibrations of the glass with PET-MAD, 6 runs (112 atoms): 2,171 to 2,714 s each on 4 vCPUs (AMD EPYC).", "r²SCAN relaxation of the glass in the DFT code, 6 runs (112 atoms): 118 to 541 s each on 16 vCPUs (AMD EPYC, Intel Xeon).", "levels of the glass in the DFT code, once with HSE06 and twice with dielectric-dependent PBE0, 6 runs (112 atoms): 405 to 1,145 s each on 16 vCPUs (AMD EPYC, Intel Xeon).", "melt and quench of the insulator on the channel with PET-MAD, 10 runs (278 atoms): 935 to 1,699 s each on 16 vCPUs (AMD EPYC, Intel Xeon).", "r²SCAN relaxation of the stack in the DFT code, 10 runs (374 atoms): 175 to 424 s each on 16 vCPUs (AMD EPYC, Intel Xeon)."]}